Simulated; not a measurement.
{"formula": "LiY3Tl4", "space_group": "R-3m", "property": "relaxed structure and formation energy", "method": {"name": "r²SCAN", "program": "our DFT code", "known_error": "On alloys and other crystals with few anions or none in our tests, it missed measured formation enthalpies by 0.05 eV per atom and volumes by 1.5% on average. Its competing phases and elements may have used any of our builds. Put on one zero, their energies agreed within 0.13 meV per atom in nine of ten, but about one magnetic run in fifty ended in another state."}, "notes": ["A learned potential took the relaxation's first steps, and DFT finished it. No distortion of lower symmetry was looked for, except any that an order of spins or orbitals brings, so the crystal may be unstable against one.", "The values with spin–orbit coupling rest on a further run, with no atom moved. All the others leave it out. In our tests on six compounds, our DFT code and VASP differed by 0.01 eV per atom on average in the coupling's effect on the formation energy.", "The hull is built from a list of measured and predicted phases of these elements, in the same method. Most of those were relaxed by a learned potential and then loosely by DFT, which in a few left the potential's cell as it was.", "In our tests the cohesive energies of 22 transition metals missed by 0.4 eV per atom on average, and a compound carries its elements' errors in proportion.", "Without spin–orbit coupling, which lowers free atoms of Tl, Pb, Bi and Po, the cohesive energy is too high.", "The states at the Fermi level are averaged over about 0.1 eV.", "A label such as Y1 counts that element's sites, in the structure's order.", "The formation energy is relative to bcc Li, hcp Y (ferromagnetic in r²SCAN, unlike the real metal; the moments lower that metal by about 40 meV per Y atom) and hcp Tl.", "Our list of phases has no other structure of this formula, so none was compared."], "values": {"formation_energy_eV_per_atom": -0.433, "energy_above_hull_meV_per_atom": 8, "cohesive_energy_eV_per_atom": 3.22, "band_gap_eV": 0.0, "states_at_fermi_level_per_eV_per_atom": 0.4, "unenhanced_sommerfeld_coefficient_mJ_per_K2_per_mol_of_atoms": 0.94, "density_g_per_cm3": 8.76, "volume_Å3_per_atom": 25.85, "magnetic_order": "none", "formation_energy_with_spin_orbit_eV_per_atom": -0.488, "band_gap_with_spin_orbit_eV": 0.0, "states_at_fermi_level_with_spin_orbit_per_eV_per_atom": 0.38, "dimensions_of_bonding": 3, "is_polar": false, "nearest_neighbours_Å": {"Y–Tl": 3.12, "Li–Tl": 3.19}, "neighbours": {"Li": "8 Tl (6 at 3.19 and 2 at 3.25 Å) and 6 Y at 3.64 Å", "Y1": "8 Tl (6 at 3.22 and 2 at 3.33 Å) and 6 Y at 3.82 Å", "Y2": "8 Tl at 3.12 to 3.49 Å, 3 Li at 3.64 Å and 3 Y at 3.82 Å", "Tl1": "7 Y (3 at 3.22, 3 at 3.24 and 1 at 3.49 Å), 1 Li at 3.25 Å and 6 Tl (3 at 3.72 and 3 at 3.78 Å)", "Tl2": "5 Y (1 at 3.12, 3 at 3.17 and 1 at 3.33 Å), 3 Li at 3.19 Å and 6 Tl (3 at 3.69 and 3 at 3.72 Å)"}, "lowest_mixture_of_other_formulas": [{"formula": "YTl", "space_group": "Cmcm", "share_of_atoms": 0.542, "formation_energy_eV_per_atom": -0.491, "structure_is_by_analogy": true}, {"formula": "Li2Y5Tl9", "space_group": "P4/nmm", "share_of_atoms": 0.333, "formation_energy_eV_per_atom": -0.423, "structure_is_by_analogy": true}, {"formula": "Li2Tl", "space_group": "Cmcm", "share_of_atoms": 0.125, "formation_energy_eV_per_atom": -0.276, "structure_is_from": "the Materials Project"}], "energy_above_that_mixture_meV_per_atom": 8}, "structure": {"cell": {"a": 5.213, "c": 26.364}, "sites": [["Li", "3a", 0, 0, 0], ["Y", "3b", 0, 0, 0.5], ["Y", "6c", 0, 0, 0.2557], ["Tl", "6c", 0, 0, 0.1234], ["Tl", "6c", 0, 0, 0.3738]], "relaxed_in": "r²SCAN", "before_relaxation": {"source": "a calculated one from the Alexandria database", "space_group": "R-3m", "cell": {"a": 5.243, "c": 26.477}, "sites": [["Li", "3a", 0, 0, 0], ["Y", "3b", 0, 0, 0.5], ["Y", "6c", 0, 0, 0.2546], ["Tl", "6c", 0, 0, 0.1231], ["Tl", "6c", 0, 0, 0.3729]]}}, "notes_on_the_results": {"notes": ["The YTl in the mixture lies 30 meV per atom below a measured form, which is in space group Pm-3m (COD 1527195).", "The relaxed crystal is itself among the listed phases, one from Alexandria.", "No lower state came from starting with parallel or opposed spins."]}, "run_times": {"relaxation_and_ground_state": ["The learned potential PET-MAD, first guess at the structure, which DFT may not use (8 atoms): 8 s on 4 vCPUs (AMD EPYC).", "Our DFT code, r²SCAN single point, 8 runs (8 atoms): from 7 s (200 k-points, light settings) to 24 s (196 k-points, spin-polarised, light settings) on 4 vCPUs (Intel Xeon), summing to 1.8 min.", "Our DFT code, r²SCAN single point, 3 runs (16 atoms, spin-polarised, light settings): from 12 s (98 k-points) to 17 s (100 k-points) on 16 vCPUs (Intel Xeon), summing to 43 s.", "Our DFT code, r²SCAN relaxation, 2 runs (8 atoms, 196 k-points): 10 s (2 steps) and 15 s (5 steps) on 4 vCPUs (Intel Xeon).", "Our DFT code, r²SCAN relaxation (8 atoms, 500 k-points, 5 steps): 13 s on 16 vCPUs (Intel Xeon).", "Our DFT code, r²SCAN single point with band energies (8 atoms, 256 k-points, bands at 150 k-points): 9 s on 16 vCPUs (Intel Xeon).", "Our DFT code, r²SCAN single point with density of states (8 atoms, 108 k-points, 864-point k-mesh for the density of states): 16 s on 4 vCPUs (Intel Xeon).", "Our DFT code, r²SCAN+SOC single point with density of states (8 atoms, 108 k-points, 864-point k-mesh for the density of states): 20 s on 16 vCPUs (Intel Xeon).", "Together these used 33 vCPU-minutes."]}}